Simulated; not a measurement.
{"formula": "ZnInGaO4", "space_group": "R3m", "property": "point defect", "of": {"defect": "Nb on Zn's site"}, "method": {"name": "r²SCAN supercell at one k-point, searched from several starting structures in PBEsol, relaxed in VASP, given its energies by single points in our DFT code, corrected for its size, and set against HSE06's band edges, with VASP's changes of energy in a larger supercell of 175 atoms", "program": "VASP 6.6.1 for the supercells' structures, with our DFT code for their energies, our DFT code for the band edges and the permittivity, and pydefect 0.10.1 for the correction", "known_error": "Twenty-nine levels of Ti to Cu, nearly all in tetrahedral semiconductors, were 0.2 eV from measured ones on average, but both in gaps of over 3.5 eV were 0.8 too high; formation energies were 0.5 eV off for Schottky and Frenkel pairs, nearly all in halides, and a like calculation of neutral oxygen vacancies was 0.8 eV off; those tests had no larger supercell and no 4d or 5d guest. All those tests but the oxygen vacancies' had VASP's energies for the supercells, and not our DFT code's. The cells weren't relaxed again in our DFT code, which would usually change the energies only slightly. A capture's relaxation and emission peak are more sensitive to that."}, "notes": ["Charges from +3 to +1 were calculated, in a supercell of 63 atoms whose images lie 9.9 Å apart. There, at one mean-value k-point, away from Γ, VASP relaxed eleven defect structures with PBEsol, and then, with r²SCAN, the best at each charge that the defect held. A relaxation stops, often at its first step in the second functional, once it is predicted to gain under 4 meV more in the first or 8 meV in the second, and that gain is counted. One that runs out of steps may have up to 50 meV left. The size correction (after Kumagai and Oba) uses a static permittivity of 9.4 to 13.0 by axis.", "Where Nb has a partly filled d or f shell, its levels are less sure, since r²SCAN misplaces such a shell.", "The remaining notes are on the crystal's structure and ground state.", "The gap of an oxide of Zn, Cd, In or tetravalent Sn in r²SCAN is often half the real one."], "caution": "Some of these results are doubtful; see the notes after them.", "values": {"host_band_gap_eV": 3.01, "stable_charges": [3, 2, 1], "further_charges_may_be_stable": true, "transition_levels": [{"charges": "+3/+2", "above_valence_band_eV": 2.58, "below_conduction_band_eV": 0.43, "kind": "electron localised at the defect"}, {"charges": "+2/+1", "above_valence_band_eV": null, "below_conduction_band_eV": null}], "formation_energy_with_fermi_level_at_valence_band_top_eV": {"+3": -7.14, "+2": -4.56, "+1": null}, "formation_energy_with_fermi_level_in_mid_gap_eV": -2.63, "growth_for_these_energies": {"favours_the_defect": "most", "chemical_potentials_from_elements_at_0_K_eV": {"Nb": -2.77, "Zn": -0.21}, "in_equilibrium_with": ["the phases into which the crystal would decompose, in its place", "solid In₂O₃ from the Materials Project", "solid ZnO from the Materials Project", "solid InO from Alexandria", "solid InNbO₄ from the Materials Project"]}, "unpaired_electrons": {"+3": 0, "+2": 1}, "capture_of_a_carrier": {"charge_before": 2, "captures": "hole", "zero_phonon_line_eV": 2.58, "relaxation_energy_eV": 0.97, "mean_phonon_energy_meV": 72, "huang_rhys_factor": 13.5, "classical_barrier_to_nonradiative_capture_eV": 0.67, "emission_peak_if_radiative_eV": 1.61, "emission_width_at_300_K_eV": 0.66}}, "structure": {"cell": {"a": 3.311, "c": 25.764}, "sites": [["Zn", "3a", 0, 0, 0], ["In", "3a", 0, 0, 0.2157], ["Ga", "3a", 0, 0, 0.4316], ["O", "3a", 0, 0, 0.0977], ["O", "3a", 0, 0, 0.3553], ["O", "3a", 0, 0, 0.5074], ["O", "3a", 0, 0, 0.9235]], "relaxed_in": "r²SCAN", "starting_structure": "a calculated one from the Materials Project"}, "ground_state": {"method": "r²SCAN", "program": "our DFT code", "energy_above_hull_meV_per_atom": 22, "magnetic_order": "none"}, "notes_on_the_results": {"notes": ["Aligned by the mean electrostatic potential, HSE06's valence-band top lies 0.96 eV below r²SCAN's, and its conduction-band bottom 0.29 eV above r²SCAN's, whose gap is 1.76 eV with the supercell's settings. Unless it is said below, a deep level stays put while those edges move, so its depth changes by that edge's shift.", "The formation energies and levels are from single points in our DFT code with r²SCAN, at the same k-point, on the structures that VASP relaxed: the perfect cell's and the defect's at a charge of +3, and also as the trapped electron distorts it. The elements' energies are our DFT code's too, as the chemical potentials are. The structures, the spins, the orbitals that decide which states count, the band masses, the changes in the larger supercell and the relaxation that follows a capture are VASP's. So are r²SCAN's own gap and band edges above, and the energy by which the perfect crystal traps a carrier, which therefore compares only roughly with the energies here.", "With r²SCAN, VASP also relaxed the states that are stable or nearly so in a larger supercell, of 175 atoms whose images lie 12.8 Å apart, and corrected them likewise. That changed their energies by −0.19 eV at +3 and −0.08 eV at +2 with the electron trapped. The results include those changes, while the structures, the relaxation that follows a capture and any other state's energy are the first cell's. Counting from the valence-band top, the first cell alone gave (+3/+2) at 2.46 eV; (+2/+1) not settled; (+1/0) not settled. A still larger cell might move (+3/+2) and the formation energy by up to as much again, either way.", "At the level (+3/+2) the electron is localised on a single Nb (one with 5 O neighbours). Its energy is taken from the orbital that it fills, in the distorted cell with that orbital empty, since r²SCAN would spread it out, and moves with the conduction-band bottom from r²SCAN to HSE06. The level (+2/+1) isn't given: a further electron may well be held like the one before it, but this method can't show how deeply. It isn't known whether the defect can turn negative.", "At a charge of +3, it has 4 O at 1.89 Å, where Zn had 4 O at 1.99 Å. At a charge of +2 the defect has the localised electron. 78% of its orbital is on one Nb. The Nb's 5 bonds to O, of 1.89 to 2.33 Å, change by between −0.05 and +0.11 Å.", "These energies put the crystal 22 meV per atom above its competing phases of other formulas, which is within the functional's error, so it is taken as level with them, which narrows the chemical potentials' range or fixes them.", "At a charge of +2 the defect can capture a hole from the valence-band top, which frees 2.58 eV. The atoms then move, by 2.0 amu^½ Å in mass-weighted distance, and give 0.97 eV to phonons, so the emission peaks at 1.61 eV. Of that relaxation, 0.38 eV is the correction for the cell's size, mostly for the ions' polarisation beyond it. The motion and its forces are only those within the cell. By the forces that set off that motion, the phonons' mean energy is 72 meV, and so the Huang–Rhys factor is 14. That makes the band 0.62 eV wide at half its height in the cold, and 0.66 eV at 300 K. The two states' parabolas cross 0.67 eV up, which is the classical barrier to capture without light. Any error in HSE06's gap passes into these energies. Stiff modes rule the phonons' mean energy, so the Huang–Rhys factor is a lower bound. This isn't the light of a transition within Nb's own d or f shells, which wasn't calculated. The hole is taken from its band's edge, though by this method it first traps itself in this crystal, by perhaps 0.25 eV, which would lower the zero-phonon line by as much. In our tests in GaN, this method's emission peaks were 0.15 to 0.9 eV too low.", "Whether a charge more negative than +1 is stable isn't known, since that turns on an energy that this method can't give.", "These numbers aren't settled, and are only for information. With the Fermi level at the valence-band top, the formation energy came out at −1.66 eV or less at a charge of +1 and 1.32 eV or less at 0. A bound isn't a run's energy, but that of the next charge with a weakly bound carrier added.", "O₂ is taken as no richer than at 1000 K and 1 bar, and all else is at 0 K. With the Fermi level less than 2.38 eV above the valence-band top its energy is below zero, so it would form until it had pushed the Fermi level back.", "The size correction reaches 2.1 eV in the first supercell, so the energy at a charge of +3 is less sure. Each charge's spin was chosen at a k-point that splits degenerate levels, and in PBEsol unless another came close there, so a higher one may be the true one. Only the nearest neighbours are listed, so longer bonds may be left out. HSE06 often makes so wide a gap too narrow, by a few tenths of an eV or, in the widest, by over 2 eV, so levels may lie further from one edge or both than is given, and one just inside the true gap may be missed. The edges' error also passes into the formation energies of charged states, and of those with a shallow or localised carrier.", "This defect has settled charges or levels only in r²SCAN, so no other functional confirms them. The defect wasn't calculated in DD-RSH-CAM."]}, "run_times": {"this_property": ["Our DFT code, r²SCAN single point, 4 runs: from 4 s (7 atoms, 121 k-points) to 19 s (63 atoms, 1 k-point, charged cell) on 4 vCPUs, summing to 49 s.", "Our DFT code, HSE06 single point with band energies (7 atoms, 121 k-points, bands at 3 k-points): 31 s on 16 vCPUs (AMD EPYC).", "Our DFT code, r²SCAN single point with band energies, 2 runs (7 atoms, 432 k-points): 5 s (bands at 4 k-points) and 11 s (bands at 19 k-points) on 4 vCPUs.", "Our DFT code, r²SCAN DFPT Γ-point phonons, permittivity and Born charges with their ground state (7 atoms, 256 k-points, further k-points of its own for the field's response): 15 s on 16 vCPUs (AMD EPYC).", "pydefect, finite-size charge corrections, 18 runs: 2 to 4 s each on 4 vCPUs, summing to 40 s.", "Its runs, timed or not, include those on the perfect crystal, and any on an element, but not those behind its hull of competing phases."]}}